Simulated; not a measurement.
{"formula": "Ra2AmF8", "space_group": "C2/m", "property": "refractive index and optical absorption", "method": {"name": "r²SCAN by independent particles, moved to HSE06's gap, without excitons, local fields, phonons or spin–orbit coupling", "program": "dft", "known_error": "We have no test on magnets, and in our tests on 54 other crystals with direct gaps over 1.2 eV, it missed the refractive index measured below the gap by 3% on average."}, "notes": ["Spin–orbit coupling, which is left out, splits a partly filled f shell, and may change the gap and this spectrum markedly.", "The onsets share the error of HSE06's gap. We have no test on such magnets, and in our tests on four magnetic dioxides of actinides HSE06 missed the measured gap by 0.3 eV on average.", "Coordinates of k are in the reciprocal axes of the conventional cell.", "The remaining notes are on the crystal's structure and ground state.", "Nearly all the compounds of Am and Ra from which the hull is built are copies of like elements' compounds, so a missing competing phase is likelier than usual.", "A partly filled 5f shell has several states in r²SCAN, and a calculation can end in one that is up to 0.1 eV per atom above the lowest, with another gap and another ranking of the magnetic orders. In our tests against measurement, r²SCAN bound trivalent americium too weakly, by about 0.8 eV for each Am atom, and tetravalent by 0.4. So it can make americium divalent where it really isn't.", "r²SCAN puts the filled 5f levels of americium too high and the empty ones too low, so the real gap may be much wider than r²SCAN's, as it was by 1.5 to 2 eV in our tests of three dioxides.", "With spin–orbit coupling a gap in r²SCAN is usually too narrow, so it needn't be nearer the real one than the gap without.", "r²SCAN can choose the wrong magnetic order, or give one to a crystal that really has none."], "caution": "Some of these results are doubtful; see the notes after them.", "structure": {"cell": {"a": 15.812, "b": 4.321, "c": 5.686, "beta": 110.17}, "sites": [["Ra", "4i", 0.3293, 0, 0.324], ["Am", "2a", 0, 0, 0], ["F", "4i", 0.0951, 0, 0.3723], ["F", "4i", 0.1208, 0, 0.9114], ["F", "4i", 0.2797, 0, 0.756], ["F", "4i", 0.4928, 0, 0.2068]], "relaxed_in": "r²SCAN", "starting_structure": "a guess, made by putting other elements into another crystal's structure, with its cell estimated from like compounds, by learned potentials and a fit to DFT's volumes"}, "values": {"refractive_index_at_long_wavelengths": 1.62, "electronic_permittivity": 2.62, "refractive_index_at_589_nm": 1.63, "refractive_index_at_589_nm_by_polarisation": {"along b": 1.61, "at 3° from c": 1.64, "nearly perpendicular to the bc plane": 1.65}, "birefringence_at_long_wavelengths": 0.04, "birefringence_at_589_nm": 0.043, "abbe_number": 52, "onset_of_direct_absorption_at_1_per_μm_eV": 3.89, "onset_above_band_gap_eV": 0.43, "onset_of_direct_absorption_at_10_per_μm_eV": 7.06, "direct_absorption_at_589_nm_per_μm": 0, "efficiency_of_an_ideal_solar_cell_0.5_μm_thick_by_direct_absorption_percent": 0.1}, "ground_state": {"method": "r²SCAN", "program": "dft", "energy_above_hull_meV_per_atom": 0, "magnetic_order": "ferromagnetic", "kind_of_order_is_decided_in_this_method": false}, "notes_on_the_results": {"notes": ["Every transition is moved up by 2.18 eV, which makes the least direct gap 3.49 eV, as in HSE06. The band gap in HSE06 is 3.46 eV, and without phonons nothing is absorbed between the two.", "The transition across r²SCAN's least direct gap, at the zone-boundary point k = (1, 0, 0), is forbidden or nearly so: its Kane energy 2|p|²/m is under 0.01 eV. No transition at that point up to 3.0 eV higher has a mean Kane energy of 1 eV.", "Direct absorption that is under 1 per μm, but can still matter in a thick piece, begins at the least direct gap of 3.49 eV.", "Some polarisation reaches 1 per μm at 3.87 eV, but from 4.10 to 4.26 eV none does, and only at 4.34 eV do they all. The first polarisation lies along b and the last at 54° from a, 90° apart. In between, the strongest absorption falls back to 0.61 per μm, at 4.12 eV.", "Up to 10 eV, the mean ε₂, smoothed by 0.1 eV, has peaks of 0.42 at 4.6 eV, 0.31 at 5.2 eV and 1.4 at 7.9 eV.", "The shift exceeds the gap that it corrects, so the strength of the absorption near the edge is uncertain. Where that absorption is strong, the index is uncertain too, even at long wavelengths. In a magnet one shift for all transitions is crude, and those within an ion's own shell, which colour many such crystals, are missing. With Am, spin–orbit coupling could lower the edge by anything from almost nothing to about 1.2 eV, and no value from this spectrum is corrected for that. If p, d or f levels of Am form a band edge, spin–orbit coupling mixes them, which can brighten a weak or forbidden transition, though not one that parity forbids, and can shrink the spread between polarisations. r²SCAN misplaces the f levels of Am, so the transitions from or to them are unreliable.", "A weaker band lies below the main absorption, and the onset at 1 per μm may be either's.", "The remaining notes are on the crystal's structure and ground state.", "The ground state's moments on americium are the spins alone, without the orbital moments that spin–orbit coupling brings. The real moments on americium, and their order, may be quite different, or they may vanish.", "The magnetic order is undecided, since the lowest states are too close to rank with confidence."]}, "run_times": {"this_property": ["HSE06 single point with band energies, 2 runs (11 atoms, 48 k-points, bands at 3 k-points, spin-polarised): 5.6 to 7.9 min each on 16 vCPUs (Intel Xeon).", "PBEsol+U single point, 2 runs (11 atoms, 15 k-points, spin-polarised): 10 to 12 s each on 4 vCPUs (Intel Xeon).", "PBEsol+U search for the lowest filling of the orbitals (11 atoms, 15 k-points, spin-polarised, light settings): 27 s on 4 vCPUs (Intel Xeon).", "r²SCAN single point with independent-particle optics, 2 runs (11 atoms, 240 k-points, spin-polarised): 40 s (1 k-point for the optics, 38 empty bands) and 4.9 min (60 empty bands, k·p interpolation between the k-points) on 16 vCPUs (Intel Xeon).", "Together these used 5.1 vCPU-hours."]}}